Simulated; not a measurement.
{"formula": "LaMg5", "space_group": "P6/mmm", "property": "optical response and colour of a metal", "method": {"name": "r²SCAN", "program": "dft", "known_error": "In our tests on 21 metals, its reflectance near 633 nm missed the measured one by 4 percentage points in the median, but by 19 to 28 in copper, TiN and AuAl₂, and in an earlier test by 38 in VN."}, "notes": ["The spectrum is that of independent particles, without local fields or spin–orbit coupling. The free electrons' damping isn't calculated, but taken as 0.1 eV. The transitions between bands are smeared by 0.1 eV, and their lifetimes, which would smooth peaks and dips, are left out.", "A reflectance is a flat surface's at normal incidence, and the colour is that of its mirror reflection in daylight. They and ε are means over polarisations. The film is free-standing and has that mean ε, and the sunlight is AM1.5G. The sphere is far smaller than the wavelength, and a value for a range is a mean over photon energy. The dip is the lowest clear local minimum from 390 to 750 nm, and its place is only rough.", "r²SCAN misplaces the f levels of La, so the transitions from or to them are unreliable.", "The lowest plasmon is taken as the first energy at which ε₁ rises through zero with an ε₂ under 2, or under 5 if that zero is sharp. The strongest peak of energy loss can lie far higher. Over 8 eV ε₁ often grazes zero, so the plasmon can be many eV wide, and another zero could have counted. Its energy hasn't been tested against measurement."], "structure": {"cell": {"a": 6.057, "c": 4.962}, "sites": [["La", "1a", 0, 0, 0], ["Mg", "2c", "1/3", "2/3", 0], ["Mg", "3g", 0.5, 0, 0.5]], "relaxed_in": "r²SCAN", "starting_structure": "a calculated one from the Alexandria database"}, "values": {"unscreened_plasma_energy_of_free_electrons_eV": 3.49, "least_unscreened_plasma_energy_over_polarisations_eV": 3.1, "polarisation_of_plasmon_and_onset": "along c", "lowest_plasmon_eV": 10.36, "interband_onset_eV": null, "reflectance_percent": {"450 nm": 59, "550 nm": 67, "633 nm": 70, "650 nm": 71}, "permittivity_at_633_nm": {"ε1": -13, "ε2": 17}, "dip_in_reflectance": {"wavelength_nm": 460, "reflectance_percent": 58}, "interband_ε2": {"0.5 eV": 76, "0.75 eV": 54, "1 eV": 39, "1.25 eV": 37, "1.5 eV": 34, "2 eV": 17, "3 eV": 10, "5 eV": 2.1}, "plasmonic_quality_−ε1/ε2_at_633_nm": 0.79, "colour_CIELAB": {"L*": 85, "a*": 1, "b*": 6, "C*": 6}, "sunlight_absorbed_by_an_opaque_piece_percent": 33, "daylight_through_a_10_nm_film_percent": 27, "width_of_hyperbolic_range_eV": 0.0, "absorption_of_a_small_sphere_in_water_um2_per_um3": {"400 to 700 nm": 18, "700 to 1350 nm": 3.9}, "mean_interband_ε2_from_800_to_2500_nm": 45}, "ground_state": {"method": "r²SCAN", "program": "dft", "energy_above_hull_meV_per_atom": 35, "magnetic_order": "none"}, "notes_on_the_results": {"notes": ["The free electrons' plasma energy is 3.49 eV (3.1 across c and 4.2 along c). The plasmon is given for light polarised along c, where the crystal conducts best. With the transitions between bands, the lowest plasmon lies at 10.36 eV, where that polarisation's ε₁ rises through zero and ε₂, with the free electrons' part, is 0.12.", "For light polarised along c, the ε₂ of the transitions between bands is already over 1 at 0.3 eV, the lowest energy that is looked at, so no onset is given. A clear window, in which it stays under 1 just above the plasmon, is looked for only where the plasmon lies under 5 eV.", "At 633 nm, depending on the polarisation, it reflects 69% across c and 71% along c, a contrast of 2 points.", "The absorption of a small sphere of it in water has no strong, clear peak between 0.5 and 5 eV, but rises to 203 μm² per μm³ by 5 eV. The sphere's plasmon needs ε₁ near −3.5 and a small ε₂."]}, "run_times": {"this_property": ["r²SCAN single point with independent-particle optics (6 atoms, 441 k-points, 87 bands, k·p interpolation between the k-points): 36 s on 4 vCPUs (AMD EPYC)."]}}